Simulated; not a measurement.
{"formula": "AlPO4", "space_group": "P3_121", "property": "point defect", "of": {"defect": "Be on Al's site"}, "method": {"name": "HSE06 supercell at one k-point, with the atoms held where r²SCAN left them after a search in PBEsol, and corrected for its size", "program": "VASP 6.6.1, with our DFT code for the band gap and the permittivities, and pydefect 0.10.1 for the correction", "known_error": "Only two deep acceptors' levels were checked, which were 0.06 and 0.13 eV deeper than measured; it binds localised holes less deeply than our study in r²SCAN, by up to 2 eV in the widest gaps."}, "notes": ["Only the nearest neighbours are listed, so longer bonds may be left out.", "The remaining notes are on the crystal's structure and ground state.", "The gap in r²SCAN is typically 20 to 30% too narrow, by our tests."], "caution": "Some of these results are doubtful; see the notes after them.", "values": {"host_band_gap_eV": 7.71, "stable_charges": [0, -1], "further_charges_may_be_stable": true, "transition_levels": [{"charges": "0/-1", "above_valence_band_eV": 1.36, "below_conduction_band_eV": 6.35}]}, "structure": {"cell": {"a": 4.952, "c": 10.972}, "sites": [["Al", "3a", 0.4658, 0, "1/3"], ["P", "3b", 0.4659, 0, "5/6"], ["O", "6c", 0.1229, 0.7069, 0.2694], ["O", "6c", 0.1557, 0.7413, 0.7833]], "relaxed_in": "r²SCAN", "starting_structure": "a measured one from the Crystallography Open Database"}, "ground_state": {"method": "r²SCAN", "program": "our DFT code", "energy_above_hull_meV_per_atom": 0, "magnetic_order": "none"}, "notes_on_the_results": {"notes": ["Charges from +3 to −1 were calculated, in a supercell of 72 atoms whose images lie 9.9 Å apart. There, at one mean-value k-point, away from Γ, VASP relaxed 14 defect structures with PBEsol, and then, with r²SCAN, the best at each charge that the defect held. A relaxation stops, often at its first step in the second functional, once it is predicted to gain under 4 meV more in the first or 8 meV in the second, and that gain is counted. One that runs out of steps may have up to 50 meV left. The size correction (after Kumagai and Oba) uses a static permittivity of 4.5.", "VASP then ran HSE06 on two of the defect's structures and on the perfect cell, with the atoms held. Those are the states that were stable in r²SCAN or might become so, and the hybrid hasn't tested any other charge. The valence-band top is the perfect cell's highest level, moved by r²SCAN's step from its k-point to the true top, and the gap of 7.7 eV is HSE06's by our DFT code.", "As the Fermi level rises through the gap, the defect's charge goes from 0 to −1. (0/−1) lies 1.36 eV above the valence-band top and 6.35 eV below the conduction-band bottom. No positive state was found to be stable in the gap (but no starting structure put a second hole into the first one's distortion).", "Counting from the valence-band top, the study from r²SCAN's energies, in the same gap, has (0/−1) at 2.59 eV. That study's energy at a charge of 0 isn't plain r²SCAN's, whose self-interaction tends to spread a carrier. The trapped hole's energy is taken from its orbital, as calculated in the same structure without that carrier.", "At a charge of −1, it has 4 O at 1.62 Å, where Al had 4 O at 1.74 Å. At a charge of 0, with one unpaired electron and 72% of the atoms' spin on one O, it has 4 O at 1.57 to 1.87 Å, where Al had 4 O at 1.74 Å.", "With self-interaction taken out, the study in r²SCAN traps a hole 2.59 eV from the valence-band top, at a charge of 0. Methods can differ by half an eV or more on such a carrier, even on one structure.", "HSE06 often makes so wide a gap too narrow, by a few tenths of an eV or, in the widest, by over 2 eV, so levels may lie further from one edge or both than is given, and one just inside the true gap may be missed."]}, "run_times": {"this_property": ["Our DFT code, r²SCAN single point (18 atoms, 75 k-points): 11 s on 4 vCPUs (AMD EPYC).", "Our DFT code, HSE06 single point with band energies (18 atoms, 36 k-points, bands at 1 k-point): 36 s on 16 vCPUs (AMD EPYC).", "Our DFT code, r²SCAN single point with band energies (18 atoms, 108 k-points, bands at 4 k-points): 8 s on 4 vCPUs (AMD EPYC).", "Our DFT code, r²SCAN DFPT Γ-point phonons, permittivity and Born charges with their ground state (18 atoms, 75 k-points, further k-points of its own for the field's response): 34 s on 16 vCPUs (AMD EPYC).", "pydefect, finite-size charge corrections, 25 runs: 2 to 3 s each on 4 vCPUs (AMD EPYC), summing to 53 s.", "Its runs, timed or not, include those on the perfect crystal, and the semilocal search for the defect's structures."]}}